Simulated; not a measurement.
{"formula": "Sr2Pd3GaSb4", "space_group": "P-4m2", "property": "relaxed structure and formation energy", "method": {"name": "r²SCAN", "program": "dft", "known_error": "On compounds other than oxides and halides in our tests, it missed measured formation enthalpies by 0.06 eV per atom and volumes by 1.6% on average. Its competing phases and elements may have used any of our builds. Put on one zero, their energies agreed within 0.13 meV per atom in nine of ten, but about one magnetic run in fifty ended in another state."}, "notes": ["A learned potential took the relaxation's first steps, and DFT finished it. No distortion of lower symmetry was looked for, except any that an order of spins or orbitals brings, so the crystal may be unstable against one.", "The values with spin–orbit coupling rest on a further run, with no atom moved. All the others leave it out.", "The hull is built from a list of measured and predicted phases of these elements, in the same method. Most of those were relaxed by a learned potential and then loosely by DFT, which in a few left the potential's cell as it was.", "In our tests the cohesive energies of 22 transition metals missed by 0.4 eV per atom on average, and a compound carries its elements' errors in proportion.", "The states at the Fermi level are averaged over about 0.1 eV.", "A label such as Pd1 counts that element's sites, in the structure's order.", "Our list of phases has no other structure of this formula, so none was compared."], "structure": {"cell": {"a": 4.707, "c": 10.872}, "sites": [["Sr", "2g", 0, 0.5, 0.2487], ["Pd", "1a", 0, 0, 0], ["Pd", "2g", 0, 0.5, 0.6242], ["Ga", "1b", 0.5, 0.5, 0], ["Sb", "1c", 0.5, 0.5, 0.5], ["Sb", "1d", 0, 0, 0.5], ["Sb", "2g", 0, 0.5, 0.8667]], "relaxed_in": "r²SCAN", "before_relaxation": {"source": "a calculated one from the Alexandria database", "space_group": "P-4m2", "cell": {"a": 4.711, "c": 11.065}, "sites": [["Sr", "2g", 0, 0.5, 0.2475], ["Pd", "1a", 0, 0, 0], ["Pd", "2g", 0, 0.5, 0.6267], ["Ga", "1b", 0.5, 0.5, 0], ["Sb", "1c", 0.5, 0.5, 0.5], ["Sb", "1d", 0, 0, 0.5], ["Sb", "2g", 0, 0.5, 0.8663]]}}, "values": {"formation_energy_eV_per_atom": -0.727, "energy_above_hull_meV_per_atom": 64, "cohesive_energy_eV_per_atom": 3.62, "band_gap_eV": 0.0, "states_at_fermi_level_per_eV_per_atom": 0.34, "unenhanced_sommerfeld_coefficient_mJ_per_K2_per_mol_of_atoms": 0.8, "density_g_per_cm3": 7.25, "volume_Å3_per_atom": 24.08, "magnetic_order": "none", "formation_energy_with_spin_orbit_eV_per_atom": -0.723, "band_gap_with_spin_orbit_eV": 0.0, "states_at_fermi_level_with_spin_orbit_per_eV_per_atom": 0.34, "dimensions_of_bonding": 3, "is_polar": false, "nearest_neighbours_Å": {"Pd–Sb": 2.64, "Ga–Sb": 2.76, "Sr–Sb": 3.56}, "neighbours": {"Sr": "8 Sb (4 at 3.56 and 4 at 3.61 Å), 6 Pd (2 at 3.58 and 4 at 3.60 Å) and 2 Ga at 3.58 Å [1 more Sb at 4.15 Å]", "Pd1": "4 Sb at 2.76 Å, 4 Ga at 3.33 Å and 4 Sr at 3.58 Å", "Pd2": "5 Sb (1 at 2.64 and 4 at 2.71 Å) and 4 Sr at 3.60 Å", "Ga": "4 Sb at 2.76 Å, 4 Pd at 3.33 Å and 4 Sr at 3.58 Å", "Sb1 and Sb2": "4 Pd at 2.71 Å, 4 Sb at 3.33 Å and 4 Sr at 3.61 Å [distorted cuboctahedron]", "Sb3": "3 Pd (1 at 2.64 and 2 at 2.76 Å), 2 Ga at 2.76 Å and 4 Sr at 3.56 Å [1 more Sr at 4.15 Å]"}, "lowest_mixture_of_other_formulas": [{"formula": "SrPd2Sb2", "space_group": "P4/nmm", "share_of_atoms": 0.429, "formation_energy_eV_per_atom": -0.828, "structure_is_from": "the Materials Project"}, {"formula": "Sr2Sb3", "space_group": "P2_1/c", "share_of_atoms": 0.286, "formation_energy_eV_per_atom": -0.964, "structure_is_from": "the Materials Project"}, {"formula": "PdGa", "space_group": "P2_13", "share_of_atoms": 0.2, "formation_energy_eV_per_atom": -0.656, "structure_is_from": "the Materials Project"}, {"formula": "PdSb2", "space_group": "Pa-3", "share_of_atoms": 0.086, "formation_energy_eV_per_atom": -0.344, "structure_is_from": "the Materials Project"}], "energy_above_that_mixture_meV_per_atom": 64}, "notes_on_the_results": {"notes": ["The formation energy is relative to fcc Sr (ferromagnetic in r²SCAN, unlike the real metal; the moments lower that metal by about 8 meV per Sr atom), fcc Pd (ferromagnetic in r²SCAN, unlike the real metal; the moments lower that metal by about 10 meV per Pd atom), α-Ga and rhombohedral Sb.", "No lower state came from starting with parallel spins."]}, "run_times": {"relaxation_and_ground_state": ["The learned potential PET-MAD, first guess at the structure, which DFT may not use (10 atoms): 18 s on 4 vCPUs (AMD EPYC).", "r²SCAN single point, 5 runs (10 atoms): from 23 s (75 k-points, spin-polarised) to 50 s (384 k-points) on 4 vCPUs (Intel Xeon), summing to 2.8 min.", "r²SCAN relaxation (10 atoms, 192 k-points, 5 steps): 13 s on 16 vCPUs (Intel Xeon).", "r²SCAN single point with band energies (10 atoms, 196 k-points, bands at 93 k-points): 10 s on 16 vCPUs (AMD EPYC).", "r²SCAN single point with density of states (10 atoms, 72 k-points, 576-point k-mesh for the density of states): 38 s on 4 vCPUs (Intel Xeon).", "r²SCAN+SOC single point with density of states (10 atoms, 72 k-points, 576-point k-mesh for the density of states): 20 s on 16 vCPUs (AMD EPYC).", "Together these used 26 vCPU-minutes."]}}